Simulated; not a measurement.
{"film": "silicon-rich hydrogenated amorphous silicon nitride (SiN:H) with 13% H", "guest": "Na", "method": "Plane-wave PAW DFT in our DFT code, at Γ, in fixed periodic cells with one added atom of the guest. Many starts were proposed by a learned potential, and r²SCAN found every structure here, with a cutoff of 330 eV, coarse grids and a held total spin. Energies are single points at those structures, with a free spin and the program's search for lower electronic states, in r²SCAN, r²SCAN+rVV10 and PBEsol at 570 eV, and in HSE06 and DD-PBE0 at 510 eV. (The cutoffs are smooth, and the program's warnings quote their upper ends, 10% higher.) Another method may prefer another site, spin or path than r²SCAN's. DD-PBE0 is PBE0 with 1/ε∞ of exact exchange, here 0.25. A full shell with a wide gap was tested for a magnetic state only in r²SCAN. There is no spin–orbit coupling, and no thermal or zero-point term. A cell's highest filled and lowest empty Kohn–Sham levels are given where they lie at the guest, shifted for its images, which can put them outside the gap.", "cells": "The film is modelled by 5 periodic cells, with no surface, which were chosen from 12 for a low energy and a wide gap. Each was built from chosen groups, with no dangling bond, by Wooten, Winer and Weaire's bond switching on our own rough springs, at a chosen 2.6 g/cm³, so its chemistry is assumed, and a deposited film has more defects. The learned potential PET-MAD-S 1.6 then relaxed each, with or without a brief anneal, and kept whichever of 50 or more local disturbances lowered it, and r²SCAN+rVV10 relaxed it to zero stress. This record uses 2 of them.", "check_against_measurements": "We found no measured energy of solution or charge level to check these against. Ten ions' bonds in silica, two silicate glasses and As₂Se₃ were a mean of 3.7% from those in X-ray absorption, and mostly too long, which missed our mark of 3%. The measured ions have compensating charges nearby, which these lack, and six are in a glass of another composition.", "known_errors": "Cells scatter by a median 0.14 eV, and in 10 trials another seed's first search moved the stablest energy by a mean of 0.15 eV (each about 6% of a typical one), and at worst by 0.65 eV. In cells four times as large, 9 energies at charge +1 moved by a mean of 0.02 eV (about 1%), 16 at +2 by 0.10 eV (2%), and 10 at higher charges by 0.25 eV (5%), and at worst by 0.53 eV. About a tenth of charged sites have a potential that is centred away from the guest, and can be further off. VASP's r²SCAN, at the same structures, differed from 21 energies of solution by a mean of 0.04 eV (1.5%). A search twice as hard found a site over 0.1 eV lower for 16 of 81 charges, and ended that much higher for 3. Real films have rarer and deeper sites, and other defects, than a few small cells do, and their density may differ.", "film_alone": {"atoms_in_a_cell": {"Si": 52, "N": 56, "H": 16}, "density_g_per_cm3": 2.63, "r²SCAN_permittivity_at_Γ_as_a_median_of_three_cells": {"static": 7.06, "optical": 4.07}, "gap_at_Γ_eV": {"r²SCAN": 2.62, "r²SCAN+rVV10": 2.59, "PBEsol": 2.21, "HSE06": 3.29, "DD-PBE0": 4.03}, "flaws_summed_over_these_cells": {"Si with 3 bonds": 2}}, "definitions": "An energy of solution is that of moving one atom from its own crystal (bcc Na, relaxed in each semilocal method on a dense mesh), or from the vacuum, to the lowest site found in a cell. Any electrons go to or from the middle of that method's gap. A real contact sets another Fermi level, and each eV higher adds the charge × 1 eV, so a negative energy needn't mean that the metal dissolves. A charge is the whole cell's, and needn't be the guest's oxidation state. Its images are corrected by Kumagai and Oba's scheme. Charges from 0 to +1 were tried. A learned potential relaxed over 100 starts in a cell, in its voids and its bonds, and at each charge r²SCAN relaxed the lowest few and some others. The guest replaces no atom, so a slow reaction with the film could end lower. A charge has values only if r²SCAN leaves no loose electron, hole or spin in the film in at least half of the cells, though the film's own bonds may take up or give a pair of electrons. A level under 0 or over the gap lies in a band. Two of the film's atoms count as bonded up to 0.33 Å over their covalent radii's sum, unless both are Si, Ge, B or P and they share two or more N, O or C neighbours. A bond is listed as broken or made only if their distance also changes by over 0.5 Å, and a metal's contacts with metals, Si or Ge aren't listed.", "stablest_charge_at_mid-gap": {"r²SCAN": "+1", "r²SCAN+rVV10": "+1", "PBEsol": "+1", "HSE06": "+1", "DD-PBE0": "+1"}, "its_mean_energy_of_solution_eV": {"from_its_crystal": {"r²SCAN": -0.8, "r²SCAN+rVV10": -0.93, "PBEsol": -0.78}, "from_the_free_atom": {"r²SCAN": -1.87, "r²SCAN+rVV10": -2.06, "PBEsol": -1.93, "HSE06": -1.76, "DD-PBE0": -1.77}}, "references'_moments_μB": {"the_free_atom": 1.0}, "mean_charge_levels_over_the_valence_edge_eV": {"r²SCAN": {"+1/0": 1.88}, "r²SCAN+rVV10": {"+1/0": 1.85}, "PBEsol": {"+1/0": 1.74}, "HSE06": {"+1/0": 2.43}, "DD-PBE0": {"+1/0": 2.81}}, "methods_agree_on": {"the_stablest_charge": true, "the_sign_from_its_crystal": true, "the_sign_from_the_free_atom": true}, "by_charge": {"0": {"mean_from_its_crystal_eV": {"r²SCAN": -0.23, "r²SCAN+rVV10": -0.37, "PBEsol": -0.15}, "mean_from_the_free_atom_eV": {"r²SCAN": -1.3, "r²SCAN+rVV10": -1.5, "PBEsol": -1.3, "HSE06": -0.97, "DD-PBE0": -0.98}, "r²SCAN_lowest_sites": {"cell 1": {"from_its_crystal_eV": -0.24, "film's_bonds_changed": "none", "neighbours_Å": "H 2.33, N 2.46, N 2.64, N 2.72, N 2.86, N 2.92", "cell's_moment_μB": 1.0, "guest's_Hirshfeld_moment_μB": 0.01, "atoms_within_3.6_Å_of_the_guest_xyz": "H 1.08 1.39 -1.53; N -2.39 0.58 -0.09; N -0.59 0.10 2.57; N 1.98 0.30 1.84; N 0.79 2.65 0.72; N -0.73 -2.80 -0.37; Si 0.90 -0.72 2.72; N 0.90 -2.23 1.88; Si 1.41 2.73 -0.93; Si -2.91 -0.36 -1.42; Si -2.34 2.28 -0.46; H 2.90 -0.07 1.61; H 1.90 -2.72 -0.40; Si -0.56 -3.02 1.34; Si 1.86 2.05 1.99; Si -0.87 3.23 0.98; Si 0.75 -3.30 -1.12"}, "cell 2": {"from_its_crystal_eV": -0.21, "film's_bonds_changed": {"broken": {"Si–N": 1}}, "neighbours_Å": "H 2.31, H 2.38, N 2.53, N 2.71, N 2.93, Si 3.18", "cell's_moment_μB": 1.0, "guest's_Hirshfeld_moment_μB": 0.04, "atoms_within_3.6_Å_of_the_guest_xyz": "H 0.33 -1.79 1.42; H -0.30 2.11 1.05; N -1.69 1.58 -1.03; H -1.97 -0.91 1.46; N 0.89 1.36 -2.17; N 2.51 -0.51 1.43; Si -1.06 2.88 0.01; Si 1.79 -2.06 1.43; Si -0.86 1.52 -2.62; Si -1.35 -1.76 -2.28; N 2.62 1.91 0.11; N 0.25 -2.54 -2.06; Si 1.63 2.63 -1.20; Si 3.30 0.32 0.10; N 3.10 -0.63 -1.31; Si -3.25 0.77 -1.04; H -0.22 1.89 2.94; N 2.04 -2.91 -0.02"}}}, "+1": {"mean_from_its_crystal_eV": {"r²SCAN": -0.8, "r²SCAN+rVV10": -0.93, "PBEsol": -0.78}, "mean_from_the_free_atom_eV": {"r²SCAN": -1.87, "r²SCAN+rVV10": -2.06, "PBEsol": -1.93, "HSE06": -1.76, "DD-PBE0": -1.77}, "r²SCAN_lowest_sites": {"cell 1": {"from_its_crystal_eV": -0.96, "charge_correction_in_that_eV": 0.26, "film's_bonds_changed": "none", "neighbours_Å": "H 2.19, N 2.63, N 2.65, N 2.74, N 2.96", "cell's_moment_μB": 0, "atoms_within_3.6_Å_of_the_guest_xyz": "H -0.32 1.23 -1.79; N -0.35 -2.58 0.36; N 1.72 1.30 1.53; N -0.40 -1.54 -2.23; N 1.84 -1.40 1.84; N -2.63 -1.54 -0.64; Si 0.27 -2.86 -1.26; H -1.90 2.45 0.99; Si 0.78 -2.77 1.70; Si 1.73 0.04 2.88; Si -2.13 -1.35 -2.29; H -1.48 1.34 2.78; Si -1.11 1.22 -3.04; Si 3.18 1.30 0.47; Si -2.06 -2.83 0.42"}, "cell 2": {"from_its_crystal_eV": -0.63, "charge_correction_in_that_eV": 0.25, "film's_bonds_changed": "none", "neighbours_Å": "H 2.26, H 2.49, N 2.77, N 2.95", "cell's_moment_μB": 0, "atoms_within_3.6_Å_of_the_guest_xyz": "H 2.22 -0.45 -0.09; H -1.07 2.06 -0.90; N -0.11 2.40 -0.83; N -1.79 -1.87 -0.99; N 0.23 -1.08 -2.74; H 1.88 1.94 1.18; N 1.03 2.32 1.59; H -0.71 0.42 2.92; Si -1.48 -1.19 -2.56; Si 2.81 -0.75 -1.42; H 1.14 -2.20 2.09; N -2.14 0.39 -2.54; Si 0.07 3.35 0.60; N 2.30 0.54 -2.46; H -1.26 -2.26 2.24; N 0.13 0.53 3.48; Si 0.96 0.35 -3.44"}}}}, "doubts": ["Some of these results are doubtful; see the notes after them."], "notes_on_the_results": {"doubts": ["At charge 0 in cell 1, in r²SCAN, r²SCAN+rVV10, PBEsol, HSE06 and DD-PBE0, an electron lies in the film, away from the guest."]}, "run_times": ["the guest's starting places, by geometry alone, 2 runs: 16 to 17 s each on 4 vCPUs (AMD EPYC).", "relaxations with a learned potential, and not DFT, 8 runs (125 atoms): 6 to 29 s each on one shared H100.", "relaxations at each charge, in r²SCAN at the searches' cutoff, in our DFT code, 2 runs (125 atoms): 725 to 796 s each on 8 vCPUs (AMD EPYC, Intel Xeon).", "single points in r²SCAN, then r²SCAN+rVV10, then PBEsol, with the search for lower states, in our DFT code, 6 runs (124 to 125 atoms): 68 to 213 s each on 8 vCPUs (AMD EPYC, Intel Xeon).", "single points in HSE06, then DD-PBE0, with the search for lower states, in our DFT code, 5 runs (124 to 125 atoms): 13 to 28 s each on one H200.", "relaxations of the film with the guest taken out, in r²SCAN at the searches' cutoff, in our DFT code, 2 runs (124 atoms): 73 to 679 s each on 4 vCPUs (AMD EPYC, Intel Xeon).", "single points in HSE06, then DD-PBE0, with the search for lower states, in our DFT code (125 atoms): 153 s on 16 vCPUs (Intel Xeon 6975P-C).", "the free atom in r²SCAN, in our DFT code (1 atoms): 24 s on 8 vCPUs (AMD EPYC).", "the free atom in r²SCAN+rVV10, in our DFT code (1 atoms): 30 s on 8 vCPUs (AMD EPYC).", "the free atom in PBEsol, in our DFT code (1 atoms): 10 s on 8 vCPUs (AMD EPYC).", "the free atom in HSE06, in our DFT code (1 atoms): 23 s on 8 vCPUs (AMD EPYC).", "the free atom in DD-PBE0, in our DFT code (1 atoms): 25 s on 8 vCPUs (AMD EPYC).", "the guest's own crystal, relaxed in r²SCAN, in our DFT code (1 atoms): 10 s on 8 vCPUs (AMD EPYC).", "the guest's own crystal, relaxed in r²SCAN+rVV10, in our DFT code (1 atoms): 10 s on 8 vCPUs (AMD EPYC).", "the guest's own crystal, relaxed in PBEsol, in our DFT code (1 atoms): 8 s on 8 vCPUs (AMD EPYC)."]}